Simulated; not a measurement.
{"formula": "SrCe2ZnN4", "space_group": "Cmcm", "property": "refractive index and optical absorption", "method": {"name": "r²SCAN by independent particles, moved to HSE06's gap, without excitons, local fields, phonons or spin–orbit coupling", "program": "dft", "known_error": "In our tests on 54 crystals with direct gaps over 1.2 eV, it missed the refractive index measured below the gap by 3% on average, while Abbe numbers were about a quarter too high, and absorption near the edge was often only half the measured."}, "notes": ["r²SCAN misplaces the f levels of Ce, so the transitions from or to them are unreliable.", "The onsets share the error of HSE06's gap. In our three tests on gaps that end in an empty f level, HSE06 without spin–orbit coupling lay 0 to 1.1 eV above the measured optical gap.", "Coordinates of k are in the reciprocal axes of the conventional cell.", "The remaining notes are on the crystal's structure and ground state.", "The gap in r²SCAN is typically 20 to 30% too narrow, by our tests."], "caution": "Some of these results are doubtful; see the notes after them.", "values": {"refractive_index_at_long_wavelengths": 2.75, "electronic_permittivity": 7.59, "refractive_index_at_589_nm": 3.07, "refractive_index_at_589_nm_by_polarisation": {"along a": 3.11, "along b": 3.05, "along c": 3.04}, "birefringence_at_long_wavelengths": 0.051, "birefringence_at_589_nm": 0.074, "abbe_number": null, "onset_of_direct_absorption_at_1_per_μm_eV": 2.53, "onset_above_band_gap_eV": 0.26, "onset_of_direct_absorption_at_10_per_μm_eV": 2.87, "direct_absorption_at_589_nm_per_μm": 0, "efficiency_of_an_ideal_solar_cell_0.5_μm_thick_by_direct_absorption_percent": 10.5}, "structure": {"cell": {"a": 3.585, "b": 11.808, "c": 11.782}, "sites": [["Sr", "4c", 0, 0.0995, 0.25], ["Ce", "8f", 0, 0.3686, 0.0533], ["Zn", "4c", 0, 0.833, 0.25], ["N", "4a", 0, 0, 0], ["N", "4c", 0, 0.4291, 0.25], ["N", "8f", 0, 0.2565, 0.6077]], "relaxed_in": "r²SCAN", "starting_structure": "a calculated one from the Alexandria database"}, "ground_state": {"method": "r²SCAN", "program": "dft", "energy_above_hull_meV_per_atom": 0, "magnetic_order": "none"}, "notes_on_the_results": {"notes": ["Every transition is moved up by 0.95 eV, which makes the least direct gap 2.49 eV, as in HSE06. The band gap in HSE06 is 2.28 eV, and without phonons nothing is absorbed between the two.", "The transition across r²SCAN's least direct gap, at a point near k = (0.5, 0.5, 0.22), is weak: its Kane energy 2|p|²/m is 0.03 eV, as a mean over polarisations (0.05 along a, 0.02 along b and 0.03 along c). That is summed over the 2 transitions within about 0.03 eV of the lowest. No transition at that point up to 3.0 eV higher has a mean Kane energy of 1 eV.", "The polarisations' onsets lie close together: their spread, from where one reaches 1 per μm to where all do, is 0.05 eV.", "Up to 9 eV, the mean ε₂, smoothed by 0.1 eV, has a peak of 10 at 3.8 eV.", "The mean index rises by 0.4447 from 656 to 486 nm, for an Abbe number of 4.7, which doesn't count, since the crystal absorbs at or near those wavelengths.", "Sunlight (AM1.5G) offers 9.3 mA/cm² above the band gap of 2.28 eV, of which a film 500 nm thick on a mirror, with no reflection at its front, absorbs 5.8 by direct transitions. With only the radiative loss of a perfect absorber with that gap, a film's efficiency would be 10.5%.", "Spin–orbit coupling, which is left out, narrows the band gap by 0.07 eV, and may move the onsets by as much."]}, "run_times": {"this_property": ["HSE06 single point with band energies (16 atoms, 96 k-points, bands at 6 k-points): 5.8 min on 16 vCPUs (AMD EPYC).", "r²SCAN single point with independent-particle optics (16 atoms, 80 k-points, 40-point k-mesh for the optics, 176 bands, k·p interpolation between the k-points): 1.9 min on 4 vCPUs (AMD EPYC).", "r²SCAN single point with independent-particle optics (16 atoms, 80 k-points, 1 k-point for the optics, 82 empty bands): 33 s on 4 vCPUs (AMD EPYC).", "Together these used 1.7 vCPU-hours."]}}